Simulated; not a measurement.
{"formula": "CoAgSn4", "space_group": "C2/c", "property": "Mössbauer parameters", "of": {"nucleus": "119Sn"}, "method": {"name": "r²SCAN", "program": "dft", "known_error": "In our tests its isomer shifts missed 27 measured ones by 0.12 mm/s on average, and its splittings were typically a quarter off, and too large for tin(II)."}, "notes": ["The parameters are for atoms at rest. Velocities are for the γ ray of 23.87 keV. The splitting has the sign of eQVzz, for the excited level's tabulated quadrupole moment Q of −132 mb (Stone, IAEA, INDC(NDS)-0833, 2021). A site's number counts its element's sites in the structure's order.", "The hyperfine field rests on the calculated magnetic order, leaves out its orbital and dipolar parts, and isn't given as a value. At Sb in Pd₂MnSb it was 15% too large (Phys. Rev. C 13, OSTI 7362589).", "The isomer shift is against CaSnO₃ or SnO₂, from the density at the nucleus by a straight line that is fitted to the measured shifts of 27 sites. How well it ranks similar crystals hasn't been tested.", "Spin–orbit coupling is left out, which can move the gradients at and beside Sn. In our tests it moved some heavy elements' by next to nothing, and Bi's in Bi₂Se₃ by over half.", "The gradients are those of the magnetic state, whose order, uneven filling of the orbitals or slight distortion can give a site a gradient or an asymmetry that the structure's symmetry forbids.", "The remaining notes are on the crystal's structure and ground state.", "r²SCAN puts the magnetic metals Cr, Fe and Co too low in energy beside many of their compounds, so one that has been made can seem unstable, most of all where that element is among its competing phases. r²SCAN puts grey tin, the reference for Sn, about 0.1 eV per atom too far below white tin, the metal (against the real difference in Mehl et al., arXiv:2010.07168). So a metal's formation energy can be about 0.1 eV too high for each Sn atom, as our fit to measured intermetallics also finds, with a wide scatter. That changes its energy above the hull only where elemental Sn is a competing phase.", "r²SCAN can give a metal moments that are too large, or that the real one lacks, and can choose the wrong order."], "caution": "The crystal's structure or ground state is in some doubt; see the notes after the results.", "structure": {"cell": {"a": 8.674, "b": 14.948, "c": 5.485, "beta": 128.13}, "sites": [["Co", "4e", 0, -0.0105, 0.25], ["Ag", "4e", 0, 0.3019, 0.25], ["Sn", "8f", 0.1335, 0.1447, 0.6188], ["Sn", "8f", 0.1912, 0.4409, 0.6961]], "relaxed_in": "r²SCAN", "starting_structure": "a calculated one from the Alexandria database"}, "values": {"sites": {"Sn1": {"isomer_shift_mm_per_s": 2.41, "quadrupole_splitting_mm_per_s": 1.39, "Vzz_1e21_V_per_m2": -16.5, "asymmetry": 0.28, "Vzz_axis": "at 15° to its shortest bond (to Co)", "contact_hyperfine_field_T": null}, "Sn2": {"isomer_shift_mm_per_s": 2.39, "quadrupole_splitting_mm_per_s": 1.32, "Vzz_1e21_V_per_m2": -15.1, "asymmetry": 0.62, "Vzz_axis": "at 20° to its shortest bond (to Co)", "contact_hyperfine_field_T": null}}, "mean_isomer_shift_mm_per_s": 2.4}, "ground_state": {"method": "r²SCAN", "program": "dft", "energy_above_hull_meV_per_atom": 149, "magnetic_order": "ferromagnetic", "kind_of_order_is_decided_in_this_method": false}, "notes_on_the_results": {"notes": ["At Sn1 the calculation gives a contact hyperfine field of +13.9 T, counted as positive along the crystal's net spin moment.", "At Sn2 the calculation gives a contact hyperfine field of +19.6 T, counted as positive along the crystal's net spin moment.", "By Löwdin's projections, Sn1's valence shell holds 1.63 s and 2.59 p electrons, of which the p orbital along the axis of Vzz holds 1.02 electrons, and the two across it 0.79 each on average; Sn2's valence shell holds 1.59 s and 2.53 p electrons, of which the p orbital along the axis of Vzz holds 0.98 electrons, and the two across it 0.78 each on average. These counts move charge from anions to cations, so they compare only between sites with like neighbours, and to about 0.03 electron. In our tests such counts followed large changes of a gradient, but not always those of about 10%. In a few test crystals an s electron was worth about +3.6 mm/s of shift, and a p electron −0.4.", "The remaining notes are on the crystal's structure and ground state.", "The crystal's relaxation moved far from the starting structure.", "The magnetic order is undecided, since the lowest states are too close to rank with confidence."]}, "run_times": {"this_property": ["r²SCAN single point with electric field gradients, 2 runs (12 atoms, spin-polarised): 52 s (320 k-points) and 1.8 min (720 k-points) on 16 vCPUs (AMD EPYC).", "r²SCAN single point (12 atoms, 320 k-points, spin-polarised): 2.4 min on 16 vCPUs (Intel Xeon).", "Together these used 81 vCPU-minutes."]}}